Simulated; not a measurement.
{"material": "amorphous Sr₀.₇Al₀.₃O₀.₈₄N₀.₂₁ on 4H-SiC", "family": "amorphous insulators on GaN and silicon carbide", "design": {"channel": "4H-SiC", "host": "Sr", "guest": "Al", "share": 0.3, "nitrogen": 0.2}, "what": "one cell of amorphous Sr₀.₇Al₀.₃O₀.₈₄N₀.₂₁", "formula": "Al16Sr38N12O44", "method": "Quenched from the melt with the learned potential PET-MAD, which also gave the vibrations, and relaxed with its cell in r²SCAN (our DFT code). The gap with vibrations is from one snapshot, so its difference from the gap at rest is noisy. A gap is at Γ. It passes over one filled level for every 20 anions, and up to as many empty ones that are spread over fewer than ten atoms. Our DFT code is version 0.2.0, and VASP is version 6.6.1, in our patched build r10. PET-MAD gives forces in two ways, as the gradient of its energy and by a quicker direct prediction, which needn't agree with it. This cell was quenched with the gradient, and the glasses in the method's own check against measurements with the direct forces. The optical permittivity is from r²SCAN in VASP.", "check_against_measurements": {"summary": "Barriers for holes were compared with 18 photoemission values from three groups, mostly of simple oxides on GaN. A change of insulator within one group's values was 0.63 eV off, against 1.03 eV for predicting no change, but among the metal oxides alone it was hardly better than predicting no change. Barriers for electrons failed the same check (1.6 eV off, no better than no change), and oxynitrides, the interface's own dipole and the other properties are unchecked.", "properties": {"barrier for holes": {"bar": "missed, with an error in a change of 0.63 eV, where 0.5 was allowed and predicting no change gives 1.03", "least_change_taken_as_resolved": "0.65 eV"}}, "failed": {"barrier for electrons": "an error in a change of 1.63 eV, against a bar of 0.50 and 1.60 for predicting no change"}}, "known_limit": "Against 12 measured cases on GaN and SiC, ten of this method's conduction edges were within about 0.8 eV, as often high as low. MgO's was about 3 eV too low, and that of an oxide of Al and Ti 1.5 eV too high. So a change in the barrier for electrons between insulators was no better than predicting none.", "caveats": ["By our own rule, a cell is partly crystallised if its cations' strongest Bragg peak is over half a perfect crystal's. Glassy ones have 0.15 to 0.4 of it, and some lie between.", "The hybrid's gaps of these glasses can miss those of real films by about 2 eV either way. Silica's is 9.9 eV against a measured 8.9 (Afanas'ev and Stesmans, 2000), and MgO's barriers on GaN are 2.3 eV for holes and 0.1 for electrons, against a measured 1.2 and 2.8 (Supardan and colleagues, 2019)."], "quench_ps": 13.8, "partly_crystallised": false, "density_g_cm3": 4.16, "optical_permittivity_zz": 3.565, "gap_ev": {"r2scan": 2.012, "hse06": 2.737, "dielectric_dependent_pbe0": 3.681, "dielectric_dependent_pbe0_with_vibrations": 3.502}, "cations": {"Al": {"anions_around": 3.938, "median_bond_angstrom": 1.814}, "Sr": {"anions_around": 5.447, "median_bond_angstrom": 2.559}}, "largest_force_left_ev_angstrom": 0.028, "structure_from_learned_potential": {"lattice_angstrom": [[12.274, 0.0, 0.0], [0.0, 12.274, 0.0], [0.0, 0.0, 12.274]], "sites_fractional": [["O", 0.9689, 0.6373, 0.9029], ["Sr", 0.6817, 0.1394, 0.2886], ["O", 0.173, 0.4211, 0.9772], ["N", 0.343, 0.1959, 0.1319], ["N", 0.4355, 0.6738, 0.4268], ["Sr", 0.0557, 0.0699, 0.1732], ["Sr", 0.0871, 0.6037, 0.3299], ["Sr", 0.785, 0.0748, 0.0362], ["Sr", 0.4468, 0.3009, 0.3083], ["O", 0.4358, 0.7596, 0.0574], ["Sr", 0.4369, 0.4784, 0.5277], ["O", 0.4776, 0.1114, 0.3119], ["N", 0.0447, 0.9007, 0.3094], ["O", 0.4594, 0.1125, 0.6297], ["O", 0.6876, 0.7131, 0.5114], ["Sr", 0.497, 0.3297, 0.0379], ["Al", 0.3518, 0.0884, 0.2381], ["O", 0.9731, 0.4527, 0.1818], ["Sr", 0.8234, 0.7563, 0.3593], ["O", 0.3758, 0.9421, 0.9145], ["Al", 0.327, 0.7139, 0.5193], ["Al", 0.2018, 0.1643, 0.4381], ["Sr", 0.8712, 0.7543, 0.6746], ["O", 0.1798, 0.7249, 0.1966], ["O", 0.8179, 0.2636, 0.9267], ["N", 0.6232, 0.4036, 0.8778], ["Sr", 0.8229, 0.5067, 0.8411], ["Al", 0.5204, 0.4243, 0.7695], ["N", 0.3043, 0.6244, 0.6444], ["O", 0.8186, 0.5328, 0.3308], ["Sr", 0.5677, 0.0567, 0.7815], ["Al", 0.0789, 0.6907, 0.8355], ["O", 0.7729, 0.5496, 0.0928], ["O", 0.7648, 0.131, 0.4834], ["O", 0.1805, 0.6921, 0.4774], ["Sr", 0.1764, 0.3938, 0.4599], ["N", 0.9453, 0.6896, 0.1997], ["Al", 0.6852, 0.2675, 0.8655], ["N", 0.0792, 0.7359, 0.6988], ["Sr", 0.9236, 0.3256, 0.339], ["Al", 0.3584, 0.2239, 0.6377], ["O", 0.357, 0.9513, 0.1897], ["O", 0.659, 0.9978, 0.1558], ["Sr", 0.8699, 0.2197, 0.6499], ["Sr", 0.0956, 0.8889, 0.5572], ["Sr", 0.247, 0.855, 0.0519], ["Al", 0.1378, 0.1163, 0.6891], ["Al", 0.0415, 0.8054, 0.1956], ["N", 0.3126, 0.2557, 0.4934], ["Sr", 0.3391, 0.5918, 0.9796], ["O", 0.7314, 0.7171, 0.859], ["Sr", 0.8621, 0.7548, 0.0236], ["O", 0.0961, 0.5084, 0.6031], ["Sr", 0.0135, 0.2677, 0.8998], ["Sr", 0.4207, 0.0079, 0.4747], ["O", 0.6941, 0.9046, 0.7256], ["O", 0.0379, 0.8715, 0.0657], ["Sr", 0.3639, 0.6193, 0.2429], ["Sr", 0.628, 0.5057, 0.2549], ["O", 0.9134, 0.3783, 0.5307], ["O", 0.6225, 0.3102, 0.187], ["Sr", 0.2721, 0.1227, 0.9187], ["Sr", 0.2132, 0.4114, 0.7786], ["Sr", 0.9455, 0.0509, 0.4082], ["Al", 0.4659, 0.8246, 0.9303], ["Sr", 0.2385, 0.8675, 0.3353], ["N", 0.8781, 0.1685, 0.2102], ["O", 0.0073, 0.137, 0.7504], ["O", 0.1892, 0.7057, 0.9196], ["O", 0.2358, 0.4755, 0.2903], ["Sr", 0.2869, 0.8345, 0.7499], ["O", 0.472, 0.5129, 0.1151], ["Al", 0.4161, 0.6019, 0.7432], ["Sr", 0.6038, 0.5933, 0.9751], ["O", 0.0962, 0.1121, 0.9886], ["O", 0.6909, 0.2121, 0.7315], ["Sr", 0.1851, 0.3299, 0.1587], ["O", 0.8933, 0.8801, 0.5213], ["O", 0.1193, 0.0971, 0.5409], ["O", 0.5831, 0.3974, 0.4295], ["Sr", 0.6055, 0.7243, 0.6916], ["Sr", 0.7313, 0.5125, 0.5153], ["O", 0.3086, 0.8555, 0.5441], ["N", 0.4479, 0.72, 0.8281], ["Al", 0.7132, 0.8622, 0.8615], ["O", 0.2565, 0.0656, 0.3488], ["Sr", 0.7994, 0.3376, 0.1039], ["O", 0.8296, 0.9205, 0.9179], ["O", 0.6035, 0.1698, 0.941], ["O", 0.6324, 0.7055, 0.2914], ["O", 0.455, 0.3282, 0.6798], ["O", 0.8609, 0.5649, 0.6547], ["Sr", 0.5438, 0.8598, 0.2154], ["Al", 0.8733, 0.5598, 0.1997], ["Sr", 0.6015, 0.2418, 0.5601], ["Al", 0.5727, 0.7384, 0.4205], ["O", 0.1636, 0.9823, 0.7393], ["Al", 0.9618, 0.4638, 0.635], ["O", 0.5674, 0.8846, 0.4216], ["Sr", 0.5037, 0.0497, 0.0565], ["O", 0.5922, 0.8972, 0.9309], ["O", 0.1055, 0.2409, 0.3574], ["Sr", 0.7141, 0.9493, 0.5386], ["Sr", 0.0172, 0.9771, 0.8744], ["Al", 0.1566, 0.6379, 0.6145], ["O", 0.395, 0.4841, 0.8333], ["N", 0.5429, 0.5418, 0.679], ["Sr", 0.0794, 0.5732, 0.0559], ["N", 0.2424, 0.215, 0.7351], ["O", 0.9706, 0.3956, 0.7597]]}, "structure_after_r2scan": {"lattice_angstrom": [[12.361, -0.322, -0.188], [-0.322, 12.416, 0.154], [-0.188, 0.154, 12.064]], "sites_fractional": [["O", 0.9646, 0.6269, 0.9094], ["Sr", 0.6875, 0.1463, 0.2866], ["O", 0.1736, 0.4228, 0.9821], ["N", 0.3579, 0.1849, 0.123], ["N", 0.4375, 0.6719, 0.4364], ["Sr", 0.0598, 0.082, 0.1748], ["Sr", 0.066, 0.6237, 0.3583], ["Sr", 0.7863, 0.075, 0.0351], ["Sr", 0.4558, 0.3061, 0.3009], ["O", 0.4211, 0.746, 0.0762], ["Sr", 0.429, 0.4744, 0.5285], ["O", 0.4885, 0.1198, 0.3236], ["N", 0.0377, 0.9064, 0.3086], ["O", 0.4493, 0.1185, 0.6199], ["O", 0.6899, 0.7203, 0.5215], ["Sr", 0.4944, 0.3295, 0.0274], ["Al", 0.366, 0.0864, 0.2416], ["O", 0.9319, 0.4597, 0.1644], ["Sr", 0.8207, 0.7666, 0.3537], ["O", 0.3888, 0.93, 0.922], ["Al", 0.3411, 0.7126, 0.5369], ["Al", 0.2126, 0.1645, 0.4332], ["Sr", 0.8594, 0.7274, 0.6706], ["O", 0.1698, 0.7371, 0.2109], ["O", 0.8289, 0.2759, 0.9016], ["N", 0.6369, 0.3994, 0.8699], ["Sr", 0.8494, 0.4777, 0.8344], ["Al", 0.5274, 0.424, 0.7663], ["N", 0.2974, 0.6054, 0.6524], ["O", 0.8071, 0.5498, 0.3345], ["Sr", 0.5462, 0.0614, 0.7788], ["Al", 0.0784, 0.6779, 0.8451], ["O", 0.7471, 0.5676, 0.0908], ["O", 0.7752, 0.1298, 0.4797], ["O", 0.197, 0.729, 0.4934], ["Sr", 0.1537, 0.3847, 0.4587], ["N", 0.9373, 0.6955, 0.1982], ["Al", 0.6896, 0.265, 0.8524], ["N", 0.0802, 0.7274, 0.706], ["Sr", 0.9369, 0.327, 0.3145], ["Al", 0.3583, 0.2288, 0.6321], ["O", 0.3668, 0.949, 0.2015], ["O", 0.6586, 0.0061, 0.1607], ["Sr", 0.8705, 0.2169, 0.6443], ["Sr", 0.085, 0.8904, 0.5715], ["Sr", 0.248, 0.8478, 0.0596], ["Al", 0.1444, 0.1146, 0.6888], ["Al", 0.0363, 0.811, 0.1938], ["N", 0.3103, 0.2722, 0.4882], ["Sr", 0.336, 0.5771, 0.9895], ["O", 0.7355, 0.7312, 0.8297], ["Sr", 0.8621, 0.7527, 0.0115], ["O", 0.078, 0.5402, 0.5525], ["Sr", 0.0243, 0.2659, 0.8969], ["Sr", 0.4331, 0.9947, 0.4761], ["O", 0.6592, 0.9232, 0.7304], ["O", 0.0417, 0.8697, 0.0572], ["Sr", 0.3395, 0.6208, 0.2568], ["Sr", 0.616, 0.5166, 0.245], ["O", 0.9511, 0.3566, 0.5182], ["O", 0.6205, 0.3219, 0.1826], ["Sr", 0.2718, 0.1104, 0.9188], ["Sr", 0.2197, 0.4079, 0.7809], ["Sr", 0.9527, 0.0618, 0.4059], ["Al", 0.4664, 0.8084, 0.9473], ["Sr", 0.2286, 0.875, 0.3422], ["N", 0.8786, 0.1749, 0.1984], ["O", 0.0127, 0.133, 0.7398], ["O", 0.1891, 0.6947, 0.9334], ["O", 0.1811, 0.4925, 0.2872], ["Sr", 0.2855, 0.8272, 0.7677], ["O", 0.4105, 0.4677, 0.1564], ["Al", 0.4148, 0.592, 0.7536], ["Sr", 0.619, 0.6003, 0.9223], ["O", 0.0989, 0.114, 0.9866], ["O", 0.6865, 0.2083, 0.7197], ["Sr", 0.2265, 0.3403, 0.1561], ["O", 0.8958, 0.8782, 0.5338], ["O", 0.1335, 0.0912, 0.5389], ["O", 0.5759, 0.4051, 0.4301], ["Sr", 0.5648, 0.7549, 0.6713], ["Sr", 0.7108, 0.5268, 0.5146], ["O", 0.3795, 0.8375, 0.5957], ["N", 0.444, 0.7057, 0.8443], ["Al", 0.706, 0.8671, 0.8573], ["O", 0.2715, 0.0673, 0.353], ["Sr", 0.7829, 0.3473, 0.0836], ["O", 0.8253, 0.9271, 0.9138], ["O", 0.6145, 0.1696, 0.9401], ["O", 0.6296, 0.7067, 0.296], ["O", 0.4637, 0.3286, 0.6752], ["O", 0.8598, 0.5344, 0.6438], ["Sr", 0.5463, 0.8555, 0.21], ["Al", 0.8537, 0.5704, 0.1973], ["Sr", 0.5949, 0.2399, 0.5475], ["Al", 0.5753, 0.74, 0.4232], ["O", 0.1694, 0.983, 0.7501], ["Al", 0.9724, 0.4596, 0.6148], ["O", 0.5772, 0.8837, 0.4227], ["Sr", 0.5069, 0.0498, 0.0558], ["O", 0.6011, 0.8649, 0.9564], ["O", 0.1101, 0.2227, 0.3428], ["Sr", 0.7242, 0.9515, 0.5459], ["Sr", 0.0138, 0.9761, 0.8751], ["Al", 0.1569, 0.6441, 0.6156], ["O", 0.4083, 0.4701, 0.8474], ["N", 0.5408, 0.5527, 0.6874], ["Sr", 0.0769, 0.5675, 0.0831], ["N", 0.25, 0.2157, 0.7366], ["O", 0.012, 0.4052, 0.7457]]}, "run_times": ["r²SCAN and HSE06 on the channel's crystal in our DFT code (8 atoms): 8 s on 16 vCPUs (Intel Xeon).", "melt and quench of the insulator on the channel with PET-MAD, 10 runs (281 atoms): 626 to 1,170 s each on 16 vCPUs (AMD EPYC, Intel Xeon).", "r²SCAN relaxation of the stack in our DFT code, 10 runs (377 atoms): 323 to 743 s each on 16 vCPUs (AMD EPYC, Intel Xeon).", "melt, quench and vibrations of the glass with PET-MAD, on its energy's gradient, 6 runs (110 atoms): 2,585 to 3,644 s each on 4 vCPUs (AMD EPYC).", "r²SCAN relaxation of the glass in our DFT code, 6 runs (110 atoms): 165 to 582 s each on 16 vCPUs (AMD EPYC, Intel Xeon).", "levels of the glass in our DFT code, once with HSE06 and twice with dielectric-dependent PBE0, 6 runs (110 atoms): 244 to 824 s each on 16 vCPUs (AMD EPYC, Intel Xeon)."]}